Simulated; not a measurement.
{"formula": "Ca3Al2O6", "space_group": "I4/mmm", "property": "band gap's change with temperature", "method": {"name": "the non-adiabatic theory of Allen, Heine and Cardona, with r²SCAN's electrons and harmonic phonons from displaced atoms in a supercell, and a learned potential's thermal expansion", "program": "VASP 6.6.1, with our DFT code for the Born charges, the electronic permittivity and the expansion's effect on the gap; UPET 0.3.1 for the learned potentials; phonopy 4.13.0 to test the phonons; and our own scripts for the force constants, the longest polar waves, Fröhlich's estimate and the expansion", "known_error": "In our tests on tetrahedral group IV, III–V and II–VI semiconductors, 12 slopes near 300 K were typically 12% off measurement, mostly too gentle, and 15 zero-point shifts 40% off (most against the values in Miglio et al., arXiv:2011.12765), mostly too large in size, but other crystals may err far more: in LiH the method missed nearly all of the gap's measured fall from 0 to 300 K."}, "notes": ["Each shift, and each change of the cell, is from the static crystal, whose atoms are at rest. A band edge's shift is positive upward in energy. The edges' wave vectors are the ground state's, and a real or warm crystal may order its valleys otherwise. Excitons, spin–orbit coupling and the phonons' anharmonicity are left out.", "The thermal expansion is by the quasi-harmonic approximation to first order, in the learned potential PET-OMAD, on a structure that the potential relaxed and DFT didn't. Its strains are put on the cell that is given, and DFT gives their effect on the gap.", "Such potentials' expansions are typically 10 to 20% off measurement, and sometimes far more, and they often err on which axis expands more.", "The phonons were calculated in one supercell, of 99 atoms and with one wave vector for its electrons, and interpolated to a mesh of 20×20×20, with a correction for longer polar waves.", "A broadening of the levels by 20 meV leaves the polar phonons' part of the slope unsure by about 20%, and usually too steep.", "Fröhlich's binding, αħω, is what the field of the polar phonons alone would give a carrier at its band edge, and is only for comparison. Its mass is the square of the mean of √m over directions and over the edge's bands, a polar phonon's energy from the edge.", "A band edge's k is in the reciprocal vectors of the cell that is given.", "The gap at 300 K is the ground state's gap plus the shift, so it has that gap's error.", "The remaining notes are on the crystal's structure and ground state.", "The gap in r²SCAN is typically 20 to 30% too narrow, by our tests."], "values": {"slope_at_300_K_meV_per_K": -0.68, "zero_point_shift_meV": -584, "shift_at_300_K_meV": -682, "change_from_0_to_300_K_meV": -98, "band_gap_at_300_K_in_r²SCAN_eV": 2.53, "by_vibrations_at_a_fixed_lattice": {"slope_at_300_K_meV_per_K": -0.49, "zero_point_shift_meV": -539, "shift_at_300_K_meV": -601}, "by_thermal_expansion": {"slope_at_300_K_meV_per_K": -0.19, "zero_point_shift_meV": -45, "shift_at_300_K_meV": -81}, "valence_edge_at_a_fixed_lattice": {"at": "the zone-boundary point k = (0.5, 0.5, 0)", "slope_at_300_K_meV_per_K": 0.13, "zero_point_shift_meV": 272, "shift_at_300_K_meV": 282}, "conduction_edge_at_a_fixed_lattice": {"at": "Γ", "slope_at_300_K_meV_per_K": -0.36, "zero_point_shift_meV": -267, "shift_at_300_K_meV": -319}, "frohlich_coupling": {"hole": 3.9, "electron": 2.7}, "frohlich_binding_meV": {"hole": 268, "electron": 183}, "frohlich_mass_m_e": {"hole": 1.4, "electron": 0.65}, "mean_electronic_permittivity": 3.4, "mean_static_permittivity": 15.6, "mean_polar_phonon_meV": 68, "mean_phonon_meV": 47, "rms_displacement_along_one_axis_pm": {"O": {"0 K": 5.7, "300 K": 8.4}, "Al": {"0 K": 4.1, "300 K": 6.0}, "Ca": {"0 K": 4.7, "300 K": 7.7}}, "volume_change_in_a_learned_potential_percent": {"0 K": 1.07, "300 K": 1.81}, "axes_change_at_300_K_in_a_learned_potential_percent": {"a": 0.58, "c": 0.63}}, "measured": ["Measured on Ca3Al2O6 (Pa-3): static permittivity 14.5 (ceramic, microwave frequency, sintered at 1425 C)."], "structure": {"cell": {"a": 3.655, "c": 18.892}, "sites": [["Ca", "2a", 0, 0, 0], ["Ca", "4e", 0, 0, 0.1829], ["Al", "4e", 0, 0, 0.3975], ["O", "4e", 0, 0, 0.3031], ["O", "8g", 0, 0.5, 0.0832]], "relaxed_in": "r²SCAN", "starting_structure": "a calculated one from the Open Quantum Materials Database"}, "ground_state": {"method": "r²SCAN", "program": "our DFT code", "energy_above_hull_meV_per_atom": 42, "band_gap_eV": 3.21, "magnetic_order": "none"}, "notes_on_the_results": {"notes": ["A second learned potential, PET-MAD, gives its own expansion, likewise of a structure that it relaxed, which moves the gap by −43 meV at 0 K and −77 meV at 300 K, with a slope of −0.180 meV/K.", "Halving that mesh moves the shifts at 0 and 300 K by 58 and 44 meV, and the slope by 0.06 meV/K.", "In VASP's runs for the vibrations, the gap between the wave vectors of the ground state's edges is 3.20 eV before any shift."]}, "run_times": {"this_property": ["Our DFT code, r²SCAN single point, 8 runs (11 atoms): from 6 s (100 k-points) to 10 s (288 k-points) on 4 vCPUs (AMD EPYC), summing to 72 s.", "Our DFT code, r²SCAN DFPT permittivity and Born charges with their ground state (11 atoms, 100 k-points, further k-points of its own for the field's response): 18 s on 4 vCPUs (Intel Xeon 6975P-C).", "The learned potential PET-OMAD, relaxation, and quasi-harmonic phonons in supercells (11-atom unit cell): 68 s on 4 vCPUs (AMD EPYC).", "Our DFT code, r²SCAN single point with band energies, 7 runs (11 atoms, bands at 29 k-points): from 7 s to 10 s (both of those: 72 k-points) on 4 vCPUs (AMD EPYC), summing to 59 s.", "The learned potential PET-MAD, relaxation, and quasi-harmonic phonons in supercells (11-atom unit cell): 95 s on 4 vCPUs (AMD EPYC).", "Our DFT code, r²SCAN single point with band energies, 2 runs (11 atoms, 100 k-points, bands at 4 k-points): 6 to 7 s each on 4 vCPUs (AMD EPYC)."]}}